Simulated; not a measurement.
{"formula": "Na2AcPuSe4", "space_group": "P2/m", "property": "Bader charges", "method": {"name": "r²SCAN+rVV10, with Bader's analysis of the density", "program": "our DFT code", "known_error": "In our tests on over 100 crystals, our DFT code's and VASP's mean charges of an element differed by 0.01 e in the median, and by about 0.3 e at most, in perchlorates, where our DFT code's match a calculation with all the electrons."}, "notes": ["A Bader charge is not an oxidation state: in a salt it's usually smaller, and in an alloy it also counts how the atoms share the space.", "Our own script averages the atoms' charges, and gives any maximum of the density on a bond between two like atoms of a non-metal or metalloid to those atoms.", "The values leave out spin–orbit coupling.", "The remaining notes are on the crystal's structure and ground state.", "A partly filled 5f shell has several states in r²SCAN, and a calculation can end in one that is up to 0.1 eV per atom above the lowest, with another gap and another ranking of the magnetic orders.", "r²SCAN puts the filled 5f levels of plutonium too high and the empty ones too low, so the real gap may be much wider than r²SCAN's.", "r²SCAN+rVV10 can choose the wrong magnetic order, or give one to a crystal that really has none."], "caution": "The crystal's structure or ground state is in some doubt; see the notes after the results.", "structure": {"cell": {"a": 7.297, "b": 4.355, "c": 7.572, "beta": 110.19}, "sites": [["Na", "1a", 0, 0, 0], ["Na", "1f", 0, 0.5, 0.5], ["Ac", "1e", 0.5, 0.5, 0], ["Pu", "1g", 0.5, 0, 0.5], ["Se", "2m", 0.2533, 0, 0.739], ["Se", "2n", 0.2616, 0.5, 0.2661]], "relaxed_in": "r²SCAN+rVV10", "starting_structure": "a calculated one from the Alexandria database"}, "values": {"mean_charges_e": {"Na": 0.86, "Ac": 1.97, "Pu": 1.75, "Se": -1.36}, "mean_basin_volumes_Å3": {"Na": 9.9, "Ac": 25.2, "Pu": 22.1, "Se": 39.7}}, "ground_state": {"method": "r²SCAN+rVV10", "program": "our DFT code", "energy_above_hull_meV_per_atom": 11, "magnetic_order": "ferromagnetic", "kind_of_order_is_decided_in_this_method": false}, "notes_on_the_results": {"notes": ["The remaining notes are on the crystal's structure and ground state.", "The ground state's moments on plutonium are the spins alone, without the orbital moments that spin–orbit coupling brings. The real moments on plutonium, and their order, may be quite different, or they may vanish.", "The magnetic order is undecided, since the lowest states are too close to rank with confidence.", "The gap depends on the order: in r²SCAN+rVV10 and on the same k-points, another state, with opposed spins and no net moment, has a gap that is 0.13 eV wider."]}, "run_times": {"this_property": ["Our DFT code, r²SCAN+rVV10 single point with Bader charges (8 atoms, 168 k-points, spin-polarised): 61 s on 16 vCPUs (Intel Xeon)."]}}